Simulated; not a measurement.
{"formula": "SrCo(CO3)2", "space_group": "P-1", "property": "band gap and magnetic moments under pressure", "method": {"name": "r²SCAN+U (U = 2.3 eV on Co), from cells of slightly less and more volume with the shape and atoms relaxed, at 0 K", "program": "dft", "known_error": "In our tests of r²SCAN on nine mostly stiff crystals without moments, the gap's dE/d ln V was on average 1.0 eV from the measured one and its dE/dP 7 meV per GPa, though a soft crystal's error per GPa can be many times that, and those tests say nothing of a magnet's slopes."}, "notes": ["The remaining notes are on the crystal's structure and ground state.", "The crystal's structure is within 0.1 Å of space group R-3.", "In our tests on oxides, the gap in r²SCAN with a U missed measured ones by 0.5 eV on average, and was about as often too wide as too narrow.", "r²SCAN+U can choose the wrong magnetic order, or give one to a crystal that really has none.", "With a U, an order of the d orbitals can distort a crystal far more than it really does."], "caution": "Some of these results are doubtful; see the notes after them.", "values": {"gap_slope_with_pressure_meV_per_GPa": -2.2, "gap_slope_with_log_volume_eV": 0.19, "least_direct_gap_slope_with_log_volume_eV": -0.1, "log_moment_slope_with_log_volume": 0.01, "hydrostatic_bulk_modulus_GPa": 88.7}, "structure": {"cell": {"a": 4.904, "b": 4.908, "c": 6.219, "alpha": 90.47, "beta": 112.91, "gamma": 119.58}, "sites": [["Sr", "1a", 0, 0, 0], ["Co", "1g", 0, 0.5, 0.5], ["C", "2i", 0.4783, 0.2378, 0.7183], ["O", "2i", 0.2352, 0.5293, 0.2756], ["O", "2i", 0.2485, 0.2903, 0.7236], ["O", "2i", 0.4325, 0.9569, 0.7242]], "relaxed_in": "r²SCAN+U (U = 2.3 eV on Co)", "starting_structure": "a guess, made by putting other elements into a known structure and scaling its cell"}, "ground_state": {"method": "r²SCAN+U", "program": "dft", "energy_above_hull_meV_per_atom": 26, "band_gap_eV": 3.55, "magnetic_order": "antiferromagnetic"}, "notes_on_the_results": {"notes": ["With 2% less and more volume (steps of 0.02 in ln V), and the shape and atoms relaxed, in the same magnetic order, the pressure changes by +1.85 and −1.70 GPa, which is a bulk modulus of 88.7 GPa. Each 1% of volume changes a by 0.17%, b by 0.17% and c by 0.57%, and the angles too.", "The r²SCAN+U gap changes by −6 meV when squeezed and by +1 meV when stretched, so dE/d ln V is 0.19 eV and dE/dP is −2.2 meV per GPa. The two sides differ, so that slope is rough.", "The least direct gap changes by −1 meV when squeezed and by −4 meV when stretched, so its dE/d ln V is −0.10 eV and its dE/dP is 1.1 meV per GPa. The two sides differ, so that slope is rough.", "The integral of the spin density's size, which is 0.30 μB per atom, changes by −0.03% when squeezed and by +0.03% when stretched, so d ln m/d ln V is 0.01.", "A slope of under 1 eV in the volume is within the method's error, so even its sign is unsure.", "The remaining notes are on the crystal's structure and ground state.", "The crystal's relaxation began in space group R-3 with 10 atoms in the primitive cell, and didn't keep that symmetry."]}, "run_times": {"this_property": ["r²SCAN+U relaxation in a fixed cell, 9 runs (20 atoms, 168 k-points, spin-polarised): from 28 s (2 steps) to 97 s (5 steps) on 16 vCPUs (AMD EPYC), summing to 8.3 min.", "r²SCAN+U single point with band energies, 3 runs (20 atoms, 168 k-points, bands at 96 k-points, spin-polarised): 31 to 42 s each on 16 vCPUs (AMD EPYC), summing to 1.7 min.", "Together these used 2.7 vCPU-hours."]}}